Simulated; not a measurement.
{"formula": "ZrPd3", "space_group": "P6_3/mmc", "property": "electron–phonon coupling and superconductivity", "method": {"name": "Harmonic phonons and their coupling to the electrons by linear response in r²SCAN, without spin–orbit coupling, and then the isotropic Eliashberg equations, with an assumed μ* of 0.13, the conventional value (arXiv:cond-mat/9604124), which we take at the phonons' root mean square energy", "program": "dft", "known_error": "In our tests on 39 superconductors it gave 0.3 to 5.5 times the measured transition temperature, and typically 1.3 times, on 20 its λ was typically 1.5 times the value inferred from experiment, and a few metals that hardly superconduct, or don't, got transitions of up to 12 K."}, "notes": ["The mesh of phonons stands for a supercell 11 Å wide. The electrons' smearing of 0.4 eV, with which the phonons were calculated, can hide a weak charge-density wave. For the sums over the Fermi surface, the phonons and their coupling were interpolated onto a much denser mesh.", "A transition temperature of zero means that none was found down to 0.1 K."], "caution": "Some of these results are doubtful; see the notes after them.", "values": {"electron_phonon_coupling_lambda": 0.12, "lambda_by_the_element_that_moves": {"Zr": 0.03, "Pd": 0.09}, "three_lowest_branches_share_of_lambda_percent": 11, "most_strongly_coupled_share_of_the_zone_that_gives_half_of_lambda_percent": 43, "superconducting_temperature_K": 0.0, "superconducting_temperature_at_other_mu_star_K": {"0.10": 0, "0.16": 0}, "superconducting_temperature_anisotropic_K": 0.0, "sommerfeld_coefficient_with_phonon_enhancement_mJ_per_K2_per_mol_of_formula_units": 2.1, "states_of_both_spins_at_fermi_level_per_eV_per_atom": 0.2, "plasma_energy_eV": 2.9, "root_mean_square_fermi_speed_1e6_m_per_s": 0.51, "coupling_weighted_logarithmic_mean_phonon_energy_meV": 17, "coupling_weighted_root_mean_square_phonon_energy_meV": 18, "lambda_times_mean_square_phonon_energy_meV2": 39, "phonon_energy_below_which_half_of_lambda_lies_meV": 18, "highest_phonon_energy_meV": 26}, "structure": {"cell": {"a": 5.643, "c": 9.282}, "sites": [["Zr", "2a", 0, 0, 0], ["Zr", "2c", "1/3", "2/3", 0.25], ["Pd", "6g", 0.5, 0, 0], ["Pd", "6h", 0.8304, 0.6608, 0.25]], "relaxed_in": "r²SCAN", "starting_structure": "a measured one from the Crystallography Open Database"}, "ground_state": {"method": "r²SCAN", "program": "dft", "energy_above_hull_meV_per_atom": 0, "magnetic_order": "none"}, "notes_on_the_results": {"notes": ["With an eighth of the points on the mesh for the Fermi surface, λ comes out 4% lower. The full mesh's density of states is within 3% of the converged one. The phonons' own mesh wasn't refined."]}, "run_times": {"this_property": ["r²SCAN single point, 2 runs (16 atoms): 8 s (48 k-points) and 28 s (486 k-points) on 4 vCPUs (AMD EPYC).", "r²SCAN relaxation (16 atoms, 196 k-points, 3 steps): 9 s on 16 vCPUs (AMD EPYC).", "r²SCAN DFPT electron–phonon coupling with its ground state, Boltzmann resistivity and Eliashberg equations (16 atoms, 6×6×6 k-mesh, 2×2×2 q-mesh, 16×16×16 fine k- and q-mesh): 2.9 h on 60 vCPUs (Intel Xeon).", "Together these used 176 vCPU-hours."]}}